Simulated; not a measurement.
{"formula": "Hf2Fe9Al8", "space_group": "R-3m", "property": "relaxed structure and formation energy", "method": {"name": "r²SCAN", "program": "dft", "known_error": "On magnetic metals in our tests, it missed measured formation enthalpies by 0.08 eV per atom and volumes by 2% on average. Its competing phases and elements may have used any of our builds. Put on one zero, their energies agreed within 0.13 meV per atom in nine of ten, but about one magnetic run in fifty ended in another state."}, "notes": ["A learned potential took the relaxation's first steps, and DFT finished it. No distortion of lower symmetry was looked for, except any that an order of spins or orbitals brings, so the crystal may be unstable against one.", "The values with spin–orbit coupling rest on a further run, with no atom moved and the spins started along c. All the others leave it out.", "The hull is built from a list of measured and predicted phases of these elements, in the same method. Most of those were relaxed by a learned potential and then loosely by DFT, which in a few left the potential's cell as it was.", "In our tests the cohesive energies of 22 transition metals missed by 0.4 eV per atom on average, and a compound carries its elements' errors in proportion.", "The states at the Fermi level are averaged over about 0.1 eV.", "A label such as Fe1 counts that element's sites, in the structure's order.", "The formation energy is relative to hcp Hf, ferromagnetic bcc Fe and fcc Al.", "Our list of phases has no other structure of this formula, so none was compared.", "r²SCAN puts the magnetic metals Cr, Fe and Co too low in energy beside many of their compounds, so one that has been made can seem unstable, most of all where that element is among its competing phases. In our tests, the formation energies of CoSb, Co₂P, Zr₂Co, HfCo₂, FeGe, FeSi and Cr₃Si lay about 0.1 to 0.2 eV per atom above measured ones, but those of Pt's alloys with Cr or Fe (CrPt₃, FePt, FePt₃ and Fe₃Pt) lay about as far below.", "r²SCAN can give a metal moments that are too large, or that the real one lacks, and can choose the wrong order."], "structure": {"cell": {"a": 8.567, "c": 12.446}, "sites": [["Hf", "6c", 0, 0, 0.3689], ["Fe", "9d", 0.5, 0, 0.5], ["Fe", "18h", 0.1639, 0.8361, 0.4964], ["Al", "6c", 0, 0, 0.1253], ["Al", "18f", 0.3205, 0, 0]], "relaxed_in": "r²SCAN", "before_relaxation": {"source": "a guess, made by putting other elements into another crystal's structure, and relaxing or resizing it with learned potentials", "space_group": "R-3m", "cell": {"a": 8.58, "c": 12.36}, "sites": [["Hf", "6c", 0, 0, 0.363], ["Fe", "9d", 0.5, 0, 0.5], ["Fe", "18h", 0.1644, 0.8356, 0.4949], ["Al", "6c", 0, 0, 0.1215], ["Al", "18f", 0.3184, 0, 0]]}}, "values": {"formation_energy_eV_per_atom": -0.327, "energy_above_hull_meV_per_atom": 0, "cohesive_energy_eV_per_atom": 4.72, "band_gap_eV": 0.0, "states_at_fermi_level_per_eV_per_atom": 0.36, "unenhanced_sommerfeld_coefficient_mJ_per_K2_per_mol_of_atoms": 0.84, "density_g_per_cm3": 6.77, "volume_Å3_per_atom": 13.88, "magnetic_order": "antiferromagnetic", "kind_of_order_is_decided_in_this_method": true, "net_moment_μB_per_formula_unit": 0.0, "formation_energy_with_spin_orbit_eV_per_atom": -0.327, "band_gap_with_spin_orbit_eV": 0.0, "states_at_fermi_level_with_spin_orbit_per_eV_per_atom": 0.36, "dimensions_of_bonding": 3, "is_polar": false, "nearest_neighbours_Å": {"Fe–Fe": 2.43, "Fe–Al": 2.49, "Hf–Fe": 2.9}, "neighbours": {"Hf": "6 Fe (3 at 2.90 and 3 at 2.95 Å), 7 Al (6 at 2.95 and 1 at 3.03 Å) and 1 Hf at 3.26 Å", "Fe1": "6 Al (4 at 2.49 and 2 at 2.53 Å) and 4 Fe at 2.49 Å", "Fe2": "4 Fe (2 at 2.43 and 2 at 2.49 Å), 5 Al (2 at 2.53, 2 at 2.55 and 1 at 2.58 Å) and 2 Hf at 2.90 and 2.95 Å", "Al1": "6 Fe (3 at 2.53 and 3 at 2.58 Å), 1 Hf at 3.03 Å and 7 Al (1 at 3.12 and 6 at 3.16 Å)", "Al2": "6 Fe (2 at 2.49, 2 at 2.53 and 2 at 2.55 Å), 5 Al (2 at 2.75, 1 at 3.07 and 2 at 3.16 Å) and 2 Hf at 2.95 Å"}, "lowest_mixture_of_other_formulas": [{"formula": "HfFe6Al6", "space_group": "Immm", "share_of_atoms": 0.842, "formation_energy_eV_per_atom": -0.33, "structure_is_from": "the Materials Project"}, {"formula": "Hf2Fe3Al", "space_group": "P6_3/mmc", "share_of_atoms": 0.121, "formation_energy_eV_per_atom": -0.335, "structure_is_by_analogy": true}, {"formula": "Fe2Al", "space_group": "P-3m1", "share_of_atoms": 0.036, "formation_energy_eV_per_atom": -0.227, "structure_is_from": "Alexandria"}], "energy_above_that_mixture_meV_per_atom": 0}, "notes_on_the_results": {"notes": ["The relaxed crystal is itself among the listed phases, one built by analogy with a form of Nd₂Fe₉Al₈."]}, "run_times": {"relaxation_and_ground_state": ["The learned potential PET-OMat, first guess at the structure, which DFT may not use (19 atoms): 8 s on 4 vCPUs (AMD EPYC).", "r²SCAN single point, 2 runs (19 atoms, spin-polarised): 45 s (50 k-points) and 83 s (112 k-points, light settings) on 4 vCPUs (AMD EPYC).", "r²SCAN single point, 2 runs (19 atoms, spin-polarised, light settings): 20 s (112 k-points) and 24 s (128 k-points) on 16 vCPUs (AMD EPYC).", "r²SCAN relaxation, 3 runs (spin-polarised): from 24 s (19 atoms, 175 k-points, 6 steps) to 75 s (38 atoms, 108 k-points, 5 steps) on 16 vCPUs (AMD EPYC), summing to 2.2 min.", "r²SCAN single point, 4 runs (19 atoms, 112 k-points, light settings): from 10 s to 44 s (spin-polarised) on 4 vCPUs (Intel Xeon), summing to 1.8 min.", "r²SCAN single point, 45 runs (spin-polarised): from 9 s (19 atoms, 128 k-points, light settings) to 2.3 min (19 atoms, 112 k-points, light settings) on 16 vCPUs (AMD EPYC), summing to 26 min.", "r²SCAN single point with band energies (38 atoms, 200 k-points, bands at 60 k-points, spin-polarised): 68 s on 16 vCPUs (AMD EPYC).", "r²SCAN single point with density of states (38 atoms, 50 k-points, 400-point k-mesh for the density of states, spin-polarised): 38 s on 16 vCPUs (AMD EPYC).", "r²SCAN+SOC single point with density of states (38 atoms, 50 k-points, 400-point k-mesh for the density of states): 3.0 min on 16 vCPUs (AMD EPYC).", "Together these used 9.2 vCPU-hours."]}}